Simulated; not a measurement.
{"formula": "BaPdAl", "space_group": "P2_13", "property": "electric field gradients and quadrupole couplings", "method": {"name": "r²SCAN", "program": "our DFT code", "known_error": "In our tests on 74 crystals, 83 quadrupole couplings of various elements lay typically 10% from the measured ones, and within 25% four times in five, though small ones can be far off."}, "notes": ["The gradients are for atoms at rest. Vzz is the tensor's principal value of largest size. A coupling is the size of eQVzz/h, for the isotope's tabulated quadrupole moment Q (Stone, IAEA, INDC(NDS)-0833, 2021).", "The gradient at Pd is what is left of large parts that cancel. In our repeats of gradients over 0.3 × 10²¹ V/m² that passed our other checks, our DFT code's and VASP's sizes differed by over a quarter at 3 of 36 sites of Pd and 12 of 55 of Pt."], "caution": "Some of these results are doubtful; see the notes after them.", "structure": {"cell": {"a": 6.931}, "sites": [["Ba", "4a", 0.0946, 0.0946, 0.0946], ["Pd", "4a", 0.8373, 0.8373, 0.8373], ["Al", "4a", 0.399, 0.399, 0.399]], "relaxed_in": "r²SCAN", "starting_structure": "a guess, made by putting other elements into another crystal's structure, and relaxing or resizing it with learned potentials"}, "values": {"sites": {"Ba": {"Vzz_1e21_V_per_m2": -3.05, "asymmetry": 0.0, "isotope": "137Ba", "quadrupole_coupling_size_MHz": 17.4, "highest_NQR_line_MHz": 8.72}, "Pd": {"Vzz_1e21_V_per_m2": 11.3, "asymmetry": 0.0, "isotope": "105Pd", "quadrupole_coupling_size_MHz": 180, "highest_NQR_line_MHz": 54.1}, "Al": {"Vzz_1e21_V_per_m2": 3.31, "asymmetry": 0.0, "Vzz_axis": "along ⟨111⟩", "isotope": "27Al", "quadrupole_coupling_size_MHz": 11.7, "highest_NQR_line_MHz": 3.52}}}, "ground_state": {"method": "r²SCAN", "program": "our DFT code", "energy_above_hull_meV_per_atom": 2, "magnetic_order": "none"}, "notes_on_the_results": {"notes": ["Among the atoms of Al, Vzz lies along 4 different directions.", "By Löwdin's projections, Al's p orbital along the axis of Vzz holds 0.63 electrons, and the two across it 0.75 each on average. These counts move charge from anions to cations, so they compare only between sites with like neighbours, and to about 0.03 electron. In our tests an imbalance of under 0.2 electron followed the gradient poorly.", "At Ba and Pd, a coarser mesh of k-points may change the gradient by up to a quarter, or by 0.04 × 10²¹ V/m² where it is small.", "The remaining notes are on the crystal's structure and ground state.", "Only estimates put some other structures of this formula higher, so one may still be lower. They rest partly on a stored DFT result in our DFT code's r²SCAN+rVV10, shifted by a fit to the scale of our DFT code's r²SCAN, and partly on a structure that a learned potential relaxed, and DFT didn't."]}, "run_times": {"this_property": ["Our DFT code, r²SCAN single point with electric field gradients (12 atoms, 9×9×9 k-mesh): 12 s on 16 vCPUs (AMD EPYC).", "Our DFT code, r²SCAN single point with electric field gradients (12 atoms, 250 k-points): 22 s on 4 vCPUs (AMD EPYC).", "Our DFT code, r²SCAN single point (12 atoms, 250 k-points): 30 s on 4 vCPUs (AMD EPYC).", "Together these used 6.7 vCPU-minutes."]}}